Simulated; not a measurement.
{"formula": "SrWO4", "space_group": "I4_1/a", "property": "the electronic and static permittivities, Born charges and optical vibrations at Γ", "method": {"name": "a repeat of the dielectric response, starting from the crystal as relaxed in r²SCAN", "program": "VASP 6.6.1", "run_in": "r²SCAN", "the_first_calculation_was_run_in": "r²SCAN", "as_run": ["VASP calculated the response to a field from finite fields, and the vibrations at Γ from displacements in r²SCAN, for the crystal as our DFT code relaxed it."], "by_quantity": ["birefringence: r²SCAN, of the electrons alone, at long wavelengths; in size", "refractive index: r²SCAN, of the electrons alone, at long wavelengths"], "the_first_calculation_in_general": "Perturbation theory gives the electronic permittivity and, except in most magnets, the Born charges. Where it can't take the ground state's functional, another stands in. Harmonic vibrations give the ions' part. Against measurements, r²SCAN's electronic permittivity was typically 5% off (HSE06's 2%), at worst 31% high or 66% low, and the top frequency 3%. Across 120 crystals, r²SCAN's static permittivity was typically 4% off below 20, and 21% above. Our DFT code gives the electrons' response and force constants. A repeat uses VASP. Our own scripts take slopes where runs give only forces or Berry phases, impose symmetry and sum rules, find the modes, and apply Gonze and Lee's formulas.", "caveats": ["VASP's response to a field is on a fixed k-mesh, and unlike our DFT code's has no test of its own error."]}, "notes": ["VASP calculated the response to a field from finite fields, and the vibrations at Γ from displacements in r²SCAN, for the crystal as our DFT code relaxed it.", "VASP's response to a field is on a fixed k-mesh, and unlike our DFT code's has no test of its own error. We set its finite fields up to 2.5 times as strong as those from which VASP warns of tunnelling."], "structure": {"origin_choice": 2, "cell": {"a": 5.431, "c": 11.93}, "sites": [["Sr", "4a", 0, 0.25, 0.125], ["W", "4b", 0, 0.25, 0.625], ["O", "16f", 0.1411, 0.015, 0.7076]], "relaxed_in": "r²SCAN", "starting_structure": "a calculated one from the Materials Project"}, "values": {"electronic_permittivity": 3.34, "static_permittivity": 8.7, "refractive_index": 1.828, "birefringence": 0.009, "lowest_optical_vibration_at_Γ_in_cm⁻¹": 74, "highest_vibration_at_Γ_without_the_longitudinal_shift_in_cm⁻¹": 941, "highest_vibration_at_Γ_with_the_longitudinal_shift_in_cm⁻¹": 941}, "notes_on_the_results": {"notes": ["Electronic permittivity ε∞, with the ions held: 3.33 in the plane of a and b and 3.36 along c, with a mean of 3.34. Well below the gap and above the vibrations, the mean gives a refractive index of 1.828, and the birefringence is 0.009, with the higher index for a field along c.", "Born charges in e, as means over directions: Sr +2.83, W +4.25, O −1.77 (principal values −3.14, −1.15 and −1.02).", "Static permittivity, with the ions free and the cell held: 9.23 in the plane of a and b and 7.63 along c, with a mean of 8.70. Of the 5.36 that the ions add to the mean, 1.89 comes from the vibration at 131 cm⁻¹ (kinetic energy 81% O and 18% Sr), 1.01 from that at 151 cm⁻¹ (55% Sr, 23% W and 22% O) and 0.60 from that at 250 cm⁻¹ (90% O). The polar vibrations' mean frequency, weighted by what each adds and taken over inverse squares, is 165 cm⁻¹.", "Optical vibrations at Γ, without the longitudinal shift, run from 74 to 941 cm⁻¹, and number 33. The lowest one's kinetic energy is 79% W and 14% O, and the highest one's 100% O. With the field that a long polar wave brings, the polar vibrations reach 914 cm⁻¹ at most, so the highest frequency is still the 941 of one that isn't polar."]}, "run_times": {"this_calculation": ["VASP, r²SCAN finite-field permittivity and Born charges with their ground state (12 atoms, 4×4×4 k-mesh): 42 min on 16 vCPUs (AMD EPYC).", "VASP, r²SCAN forces in one displaced cell for Γ phonons, 10 runs (12 atoms, 75 k-points): 85 s to 4.0 min each on 16 vCPUs, summing to 25 min.", "Together these used 18 vCPU-hours."]}}